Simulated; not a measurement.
{"property": "binding of a point defect to a dislocation", "host": "GaSb", "host_structure": "zinc-blende", "dislocation": "30° Shockley partial", "burgers_vector": "1/6⟨112⟩, 2.50 Å long", "line": "⟨110⟩", "glide_plane": "{111}", "core": "Sb core", "form": "glide set, with its core atoms paired along the line", "defect": "interstitial Cu", "series": ["Interstitials at the 30° Shockley partial (Sb core) in GaSb, by defect", "Interstitial Cu at the dislocations of GaSb, by dislocation"], "definition": "The defect's energy in the perfect crystal less that at its best place found at the core, each over the same cell without it, so that a positive value means attraction. The defect is defined by the atoms added and removed, and may take any shape. The main value has the Fermi level at the middle of each method's own gap, and on each side the charge that HSE06 makes stable there, among those found. The cores' own bands keep their filling.", "cell": "A periodic cell of 576 atoms, 17.3 Å long along the line, has two straight dislocations of opposite sign, joined by a ribbon of intrinsic stacking fault. Each lies 21 Å from the nearest other, and the cell was strained to cancel its mean stress, except along the line. The two cores are chemically unlike, and can carry opposite charges, which shifts each one's electrostatic potential. One dislocation takes the defect.", "method": "Plane-wave PAW DFT in our DFT code, at 0 K, with no vibrations or spin–orbit coupling. Every run has a cutoff of 330 eV (the middle of its fade, and below the program's default for many elements), with our DFT code's larger frozen core for Sb, and Gaussian smearing of 0.01 eV. r²SCAN relaxed the structures, at its own lattice. The values in HSE06 and a dielectric-dependent r²SCAN hybrid (6.4% exact exchange, which is 1/ε∞ in r²SCAN) are single points on those. Each supercell's energy follows our DFT code's search for lower electronic states, magnetic ones included. The reference is a perfect supercell of 576 atoms with the same length along the line. Forces are under 0.02 eV/Å, at the k-point (¼, ¼, ¼). Charged cells have Kumagai and Oba's correction, with r²SCAN's static permittivity (a mean of 16.8), and the two cells are aligned by the potential at the atoms farthest from the cores. A charge counts only where our own test finds its carriers bound to the defect, and not spread through the cell or along a core. A carrier that only a hybrid's own relaxation would trap is missed.", "search": "At the core the learned potential PET-MAD made 96 relaxations, from unlike hollows and other places and from random leaps. At each charge of the main search another learned potential relaxed 76 starts. In 104 more in all, the interstitial had changed places with a near atom. DFT relaxed 22 structures: the lowest of those, and at other charges its own lowest and some with a bond opened, and some for their likeness to the crystal's best. The perfect crystal was searched likewise, with 10 in DFT.", "known_errors": "This kind of calculation missed its small check against measurements. In Si, r²SCAN binds neutral O 44% and neutral B 90% more strongly than measured, and neutral Au 53% more weakly, though measurements average over sites. A weaker check of sites, mostly against images of nitride alloys, passed with 9 of 10: in eight cases in GaN, AlN and diamond (four from one experiment) r²SCAN puts the solute on the observed side of the core, as its size alone would, and in GaN it picks the dislocation that gathers more Al, but not the one that gathers more Mg. Binding energies in other hosts, and the charge levels, are unchecked. In 15 repeats, a cell with 1.8 times the atoms changed r²SCAN's binding by 0.025 eV (3%) on average, and by up to 0.08 eV (20%) for a charged dopant in GaAs. In 5, a longer line changed it by 0.016 eV (1%) on average. In 29 random cases, two searches from different seeds, one twice as wide and neither with exchanges of atoms, gave main values within 0.05 eV in 25. For a vacancy and an interstitial in SiC they differed by 0.6 and 0.7 eV (19 and 66%). In 6 cases the energy at some charge differed by over 0.1 eV, so the other charges and the levels are less sure. On 67 bindings in 14 semiconductors, r²SCAN in VASP differed by 0.024 eV (2%) on average, and at most by 0.18 eV (43%), for Cu in InP. That leaves out five in which VASP ended in another spin state, and those in which it gave no value. In 58 tests of r²SCAN, PBEsol and RPBE on small cells, these settings gave forces within 0.5% of those at 600 eV with the default cores.", "doubts": ["A charged defect's binding here includes the electrostatic potential of a charged line, which depends on the distance to the other core, and in a real crystal on its screening.", "Some of these results are doubtful; see the notes after them."], "charge": {"at_the_core": -1, "in_the_perfect_crystal": 1}, "binding_energy_eV": {"r²SCAN": 0.9, "HSE06": 0.84, "dielectric-dependent r²SCAN hybrid": 0.92}, "agreement": "All find attraction. They span 0.08 eV, or 9% of their mean size.", "by_charge": {"+3": {"r²SCAN at the core": "leaves holes in a band", "r²SCAN in the perfect crystal": "leaves holes in a band"}, "+1": {"r²SCAN at the core": "3 Ga + 3 Sb at 2.50–2.95 Å, 0.0 μB, and metastable, as freeing carriers to a band gains 0.37 eV", "r²SCAN in the perfect crystal": "3 Ga + 3 Sb at 2.59–2.64 Å, 0.0 μB"}, "0": {"r²SCAN at the core": "3 Ga + 3 Sb at 2.53–2.81 Å, 1.0 μB, and metastable, as freeing carriers to a band gains 0.83 eV", "r²SCAN in the perfect crystal": "4 Ga + 6 Sb at 2.64–3.10 Å, 1.0 μB, and metastable, as freeing carriers to a band gains 0.45 eV"}, "−1": {"r²SCAN at the core": "2 Sb + 2 Ga at 2.48–2.71 Å, 0.0 μB", "r²SCAN in the perfect crystal": "1 Ga + 4 Sb at 2.41–2.63 Å, 0.0 μB, and metastable, as freeing carriers to a band gains 0.09 eV"}, "−3": {"r²SCAN at the core": "not calculated", "r²SCAN in the perfect crystal": "leaves electrons in a band"}}, "charge_levels": {"about": "Transitions between the charges that count, in eV above the perfect crystal's valence edge, so with no shallow, hydrogen-like ones. HSE06 has only the charges that r²SCAN makes stable in or near its gap, at the core or in the crystal. The core's are given only within the window in which the clean core stays neutral, as judged by the clean array's bands and by opening a bond to trap two carriers.", "r²SCAN": {"crystal's_gap": 0.42, "in_the_perfect_crystal": "none found", "window": [0.09, 0.36], "at_the_core": "none found", "binding_eV_with_the_Fermi_level_at_the_window's_ends": [0.66, 1.2]}, "HSE06": {"crystal's_gap": 0.78, "in_the_perfect_crystal": {"+1/−1": 0.69}, "window": [0.1, 0.65], "at_the_core": "none found", "binding_eV_with_the_Fermi_level_at_the_window's_ends": [0.26, 1.36]}}, "by_place": {"about": "r²SCAN's binding at each unlike place that it relaxed, with the charge +1 there and in the perfect crystal. It leaves out 3 where the defect didn't hold that charge or the other dislocation changed, which may be lower.", "columns": ["x from the core's middle (Å)", "y", "the clean site's volume (% over the crystal's)", "nearest atoms", "binding (eV)"], "rows": [[0.1, 1.2, 4.7, "3 Ga + 3 Sb at 2.50–2.95 Å", 0.11], [-3.8, 1.4, 0.4, "3 Ga + 3 Sb at 2.44–2.94 Å", 0.08], [-0.1, 1.1, 4.9, "3 Ga + 3 Sb at 2.58–2.77 Å", 0.07], [0.4, 4.7, 3.3, "3 Ga + 3 Sb at 2.53–2.68 Å", -0.03], [3.1, -6.0, -1.7, "3 Ga + 3 Sb at 2.48–2.72 Å", -0.06], [3.1, -5.9, -1.8, "3 Ga + 3 Sb at 2.54–2.68 Å", -0.08]]}, "structures_in_r²SCAN": {"about": "Of the main states. Atoms are given in Å from the guest, with z along the line, and at the core y normal to {111}. The crystal's nearest neighbours are 2.66 Å apart. An interstitial's clean site is the six nearest atoms of the clean cell. A Löwdin charge depends on its basis, and suits only a comparison of the two places.", "clean_core": {"period_ang": 8.67, "in_8.67_ang_of_line": {"rings_of_3_4_5_or_7_atoms": {"5": 3}, "atoms_without_their_four_usual_neighbours": {"Sb bonded to 3 Ga and 1 Sb": 2}}, "shortest_and_longest_bonds_ang": {"Ga–Sb": [2.61, 2.76], "Sb–Sb": [2.93, 2.93]}, "least_and_greatest_bond_angle_deg": [92, 123]}, "at_the_core": {"ang_from_the_core's_middle": 1.5, "side": "the extra half-plane's (compressed)", "clean_site's_Voronoi_volume_percent_over_the_crystal's": 3.4, "electron's_potential_energy_at_the_clean_site_over_the_far_atoms'_eV": -0.2, "nearest_atoms": "2 Sb + 2 Ga at 2.48–2.71 Å", "host_atoms_that_moved_over_0.3_bonds": 1, "Lowdin_charge_e": 0.64, "moment_added_to_the_cell_muB": 0.0, "charge_correction_eV": 0.04, "atoms": ["Cu 0.00 0.00 0.00", "Sb 0.34 0.21 2.45", "Ga -1.83 1.32 -1.04", "Sb 0.30 0.27 -2.46", "Ga 0.38 -2.24 -1.47", "Sb -3.16 0.44 1.13", "Ga 2.67 1.27 -1.90", "Sb 1.62 -3.18 0.68", "Ga 0.40 -2.35 2.91", "Ga 2.70 1.30 2.48", "Sb 3.94 0.41 0.30", "Sb -2.09 -3.17 -1.25", "Ga -1.86 1.34 3.33", "Ga -3.28 -2.23 0.96", "Sb -1.51 3.95 -0.60", "Sb -3.16 0.44 -3.25", "Ga 4.07 -2.24 0.47"]}, "in_the_perfect_crystal": {"nearest_atoms": "3 Ga + 3 Sb at 2.59–2.64 Å", "host_atoms_that_moved_over_0.3_bonds": 0, "Lowdin_charge_e": 0.77, "moment_added_to_the_cell_muB": 0.0, "charge_correction_eV": 0.04, "atoms": ["Cu 0.00 0.00 0.00", "Ga 1.89 -1.34 -1.15", "Ga -1.95 -1.34 1.06", "Ga 0.61 2.28 1.06", "Sb -0.68 -2.26 -1.18", "Sb 1.90 1.40 -1.18", "Sb -1.98 1.40 1.05", "Ga 1.85 -1.31 3.20", "Sb -0.65 -2.20 3.21", "Sb 1.86 1.35 3.21", "Sb 3.11 -2.20 1.04", "Sb -1.91 1.35 -3.31", "Ga -1.93 -1.30 -3.34", "Ga 0.58 2.26 -3.34", "Ga -3.19 2.26 -1.17"]}}, "notes_on_the_results": {"doubts": ["Our DFT code warned of gap_may_close in HSE06 and the dielectric-dependent r²SCAN hybrid."]}, "run_times": ["r²SCAN relaxation of the host alone in the dipole's cell, with a search for lower electronic states, in our DFT code (576 atoms): 65 s on one H100.", "a search of a defect's sites and shapes, with the learned potential PET-MAD, 2 runs (576 atoms): 250 to 318 s each on 16 vCPUs (AMD EPYC, Intel Xeon).", "r²SCAN relaxation of the defect in the dipole's cell, with a search for lower electronic states, in our DFT code, 22 runs (577 atoms): 74 to 153 s each on one H100.", "relaxations with a learned potential, and not DFT, 14 runs (577 atoms): 4 to 29 s each on one shared H100.", "r²SCAN relaxation of the host after the guest has left, in the dipole's cell, with a search for lower electronic states, in our DFT code (576 atoms): 74 s on one H100.", "HSE06 single point of the defect in the dipole's cell, with a search for lower electronic states, in our DFT code, 3 runs (577 atoms): 164 to 178 s each on one H100.", "HSE06 single point of the host alone in the dipole's cell, with a search for lower electronic states, in our DFT code (576 atoms): 136 s on one H100.", "r²SCAN relaxation of carriers that the clean core traps, in the dipole's cell, with a search for lower electronic states, in our DFT code, 2 runs (576 atoms): 65 to 72 s each on one H100.", "HSE06 single point of carriers that the clean core traps, in the dipole's cell, with a search for lower electronic states, in our DFT code (576 atoms): 144 s on one H100.", "dielectric-dependent r²SCAN hybrid single point of the defect in the dipole's cell, with a search for lower electronic states, in our DFT code (577 atoms): 191 s on one H100.", "dielectric-dependent r²SCAN hybrid single point of the host alone in the dipole's cell, with a search for lower electronic states, in our DFT code (576 atoms): 178 s on one H100.", "r²SCAN relaxation of the host alone in the perfect supercell, with a search for lower electronic states, in our DFT code (576 atoms): 57 s on one H100.", "r²SCAN relaxation of the defect in the perfect supercell, with a search for lower electronic states, in our DFT code, 10 runs (577 atoms): 76 to 119 s each on one H100.", "HSE06 single point of the defect in the perfect supercell, with a search for lower electronic states, in our DFT code, 2 runs (577 atoms): 165 to 178 s each on one H100.", "HSE06 single point of the host alone in the perfect supercell, with a search for lower electronic states, in our DFT code (576 atoms): 136 s on one H100.", "dielectric-dependent r²SCAN hybrid single point of the defect in the perfect supercell, with a search for lower electronic states, in our DFT code (577 atoms): 188 s on one H100.", "dielectric-dependent r²SCAN hybrid single point of the host alone in the perfect supercell, with a search for lower electronic states, in our DFT code (576 atoms): 161 s on one H100."]}